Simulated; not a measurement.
{"formula": "K2ZnCoF6", "space_group": "P4/mmm", "property": "relaxed structure and formation energy", "method": {"name": "r²SCAN+U (U = 2.3 eV on Co)", "program": "dft", "known_error": "On oxides and halides with a U in our tests, it missed measured formation enthalpies by 0.03 eV per atom and volumes by 1% on average. Its competing phases and elements may have used any of our builds. Put on one zero, their energies agreed within 0.13 meV per atom in nine of ten, but about one magnetic run in fifty ended in another state."}, "notes": ["A learned potential took the relaxation's first steps, and DFT finished it. No distortion of lower symmetry was looked for, except any that an order of spins or orbitals brings, so the crystal may be unstable against one.", "The hull is built from a list of measured and predicted phases of these elements, in the same method. Most of those were relaxed by a learned potential and then loosely by DFT, which in a few left the potential's cell as it was.", "The energies of the metals with a U, and of O₂, F₂ and Cl₂, each have a shift that is fitted to measured formation enthalpies.", "In our tests on fluorides of Cr and Co, the method favoured the metal's higher valence by about 0.2 eV per metal atom, which bears on the energy above the hull.", "A label such as F1 counts that element's sites, in the structure's order.", "The formation energy is relative to bcc K, hcp Zn, Co's fitted energy and F₂'s fitted energy.", "Our list of phases has no other structure of this formula, so none was compared.", "Its gap is called direct or indirect in the zone of the magnetic cell, which is twice as large as the crystal's primitive cell and folds its bands.", "In our tests on five chlorides and bromides, the gap in r²SCAN with a U was up to 1.5 eV too narrow. We have tested no fluoride, whose gap may be several eV too narrow.", "r²SCAN+U can choose the wrong magnetic order, or give one to a crystal that really has none."], "caution": "Some of these results are doubtful; see the notes after them.", "values": {"formation_energy_eV_per_atom": -2.77, "energy_above_hull_meV_per_atom": 1, "band_gap_eV": 3.92, "gap_is_direct": false, "least_direct_gap_eV": 3.93, "density_g_per_cm3": 3.94, "volume_Å3_per_atom": 13.34, "magnetic_order": "antiferromagnetic", "kind_of_order_is_decided_in_this_method": true, "net_moment_μB_per_formula_unit": 0.0, "dimensions_of_bonding": 3, "is_polar": false, "nearest_neighbours_Å": {"Zn–F": 2.02, "Co–F": 2.03, "K–F": 2.86}, "neighbours": {"K": "12 F (4 at 2.86 and 8 at 2.87 Å) [KF₁₂ cuboctahedron]", "Zn": "6 F (2 at 2.02 and 4 at 2.03 Å) [ZnF₆ octahedron]", "Co": "6 F (4 at 2.03 and 2 at 2.04 Å) [CoF₆ octahedron]", "F1": "2 Co at 2.03 Å (180° apart) and 4 K at 2.87 Å", "F2": "2 Zn at 2.03 Å (180° apart) and 4 K at 2.86 Å", "F3": "1 Zn at 2.02 Å, 1 Co at 2.04 Å (Zn–F–Co 180°) and 4 K at 2.87 Å"}, "shortest_distances_of_other_pairs_Å": {"K–Zn": 3.51, "K–Co": 3.51}, "lowest_mixture_of_other_formulas": [{"formula": "KCoF3", "space_group": "Pm-3m", "share_of_atoms": 0.5, "formation_energy_eV_per_atom": -2.694, "structure_is_from": "the Materials Project"}, {"formula": "KZnF3", "space_group": "Pm-3m", "share_of_atoms": 0.5, "formation_energy_eV_per_atom": -2.848, "structure_is_from": "the Materials Project"}], "energy_above_that_mixture_meV_per_atom": 1}, "structure": {"cell": {"a": 4.056, "c": 8.111}, "sites": [["K", "2g", 0, 0, 0.2494], ["Zn", "1c", 0.5, 0.5, 0], ["Co", "1d", 0.5, 0.5, 0.5], ["F", "2e", 0, 0.5, 0.5], ["F", "2f", 0, 0.5, 0], ["F", "2h", 0.5, 0.5, 0.2487]], "relaxed_in": "r²SCAN+U (U = 2.3 eV on Co)", "before_relaxation": {"source": "a calculated one, made by putting other elements into a structure from the Materials Project or the Crystallography Open Database and relaxing it with the learned potential PET-OMat", "space_group": "P4/mmm", "cell": {"a": 4.127, "c": 8.252}, "sites": [["K", "2g", 0, 0, 0.2507], ["Zn", "1c", 0.5, 0.5, 0], ["Co", "1d", 0.5, 0.5, 0.5], ["F", "2e", 0, 0.5, 0.5], ["F", "2f", 0, 0.5, 0], ["F", "2h", 0.5, 0.5, 0.2505]]}}, "notes_on_the_results": {"notes": ["Through its 6 F, Zn shares corners with 4 Zn (Zn–F–Zn 180°) and 2 Co. Through its 6 F, Co shares corners with 2 Zn and 4 Co (Co–F–Co 180°). That count leaves out K.", "Occupations of the d shells' natural orbitals, out of 1 for each spin, with U = 2.3 eV on Co: Co, majority 1.00 × 3, 0.99 × 2 and minority 1.00 × 2, 0.09 × 2, 0.03.", "The electrons with a U may settle in several states, and this is the lowest that a search found in this cell. The orbitals with a U have less symmetry than the starting structure, and the atoms were free to follow."]}, "run_times": {"relaxation_and_ground_state": ["r²SCAN+U single point (10 atoms, 64 k-points, spin-polarised): 18 s on 4 vCPUs (Intel Xeon).", "r²SCAN+U search for the lowest filling of the orbitals, 3 runs (spin-polarised, light settings): from 14 s (20 atoms, 8 k-points) to 1.9 min (10 atoms, 18 k-points) on 4 vCPUs (Intel Xeon), summing to 3.6 min.", "r²SCAN+U single point, 19 runs: from 9 s (10 atoms, 48 k-points, light settings) to 22 s (20 atoms, 24 k-points, spin-polarised, light settings) on 4 vCPUs (Intel Xeon), summing to 5.0 min.", "r²SCAN+U relaxation (10 atoms, 64 k-points, spin-polarised, 6 steps): 56 s on 4 vCPUs (Intel Xeon).", "r²SCAN+U relaxation, 4 runs (spin-polarised): from 8 s (10 atoms, 64 k-points, 5 steps) to 39 s (20 atoms, 150 k-points, 4 steps) on 16 vCPUs, summing to 81 s.", "r²SCAN+U single point with band energies, 2 runs (20 atoms, 150 k-points, spin-polarised): 28 s (bands at 35 k-points) and 40 s (bands at 97 k-points) on 16 vCPUs (Intel Xeon).", "Together these used 79 vCPU-minutes."]}}